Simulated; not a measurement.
{"material": "Pd5In3", "space_group": "Pbam (55)", "method": "Plane-wave PAW DFT in our DFT code, on a perfect, fully ordered crystal, which may really be disordered, or stable only at another pressure or temperature. The main method, r²SCAN, relaxed it at 0 K within its space group, and searched its primitive cell for a lower electronic or magnetic state. Its Fermi surface is in r²SCAN, PBEsol, LAK (the meta-GGA of Lebeda, Aschebrock and Kümmel), HSE06 and r²SCAN with spin–orbit coupling, all from that structure and any moments, with no further search. Spin–orbit coupling is left out unless it's named. The interpolated bands were cut into sheets at a row of energies, for a thermal mean at 295 K, and Chambers's formula was summed over the electrons' semiclassical orbits on them, without magnetic breakdown. Except in any section on phonons, the scattering isn't calculated. Every state is assumed to have either the same mean free path λ or the same relaxation time, whose size then cancels from the weak-field Hall coefficient. In r²SCAN, PBEsol, LAK, HSE06 and r²SCAN with spin–orbit coupling the sheets are the program's coarser ones, since the run with the usual ones failed. The Hall tensors for assumed scattering in r²SCAN, PBEsol, LAK, HSE06 and r²SCAN with spin–orbit coupling, at 295 K, and any bands' parts of them, come instead from further runs, in which our own code summed the weak-field limit of Chambers's formula over the sheets' triangles, with no orbits. Those sheets were cut at the usual accuracy, though in r²SCAN, PBEsol, LAK, HSE06 and r²SCAN with spin–orbit coupling without the program's optional refinement.", "definitions": "The Hall tensor R is that of E = (R B) × J, and is negative for electrons. Its mean is a third of its trace. The Hall density is 1/|eR|, from that mean, and counts the carriers only for a single round pocket. ρλ is the resistivity times an equal path, and its mean is that of the mean conductivity. The Hall mobility is the size of the mean R over the mean resistivity, so in an anisotropic metal it mixes directions. It's left out where the anisotropy is extreme, or puts it above the mobility for every choice of axes. The ballistic conductance is per area of the named plane. x lies along a, y in the plane of a and b, and z at right angles to both.", "tests": "Our tests, as shares of a Hall tensor's largest component (or of 0.5e-10 m³/C, if that is more), for assumed scattering: in the main method, finer meshes and sheets moved about 4,000 metals' tensors at 0 K by a median 0.3%, about one in 100 by over 10%, and the worst by 56%. Our own sum over the triangles stands in for the orbits where the usual sheets failed, where ρλ differs over tenfold between directions, or where the tensors at 0 and 295 K lie very far apart. In PBEsol, VASP with BoltzTraP2 repeated 131 cells of up to 8 atoms within a median 2.5% for equal paths and 5% for equal times, though a tenth were over about 20% off, and the worst 73%. The finer settings moved the mean transverse magnetoresistance at 100 T nm by a median 0.3% of itself and up to 20%, where it's over 0.001%. HSE06's k-mesh is twice as coarse as the others', and neither it nor the phonons' meshes were tested.", "lab_check": "Our Hall coefficients missed their lab check, which was fixed beforehand for equal paths. In 15 nonmagnetic compounds at room temperature, two of them silicides and none an aluminide, the main method's differed from the measured ones by a median 59%, with one sign wrong, and 5 of 14 elements' signs were wrong too. For equal times the compounds' differed by 57%, with no sign wrong. With the phonons' own scattering they differed by 39%, with no sign wrong, in the 14 that gave a value. Most of the measurements are of films or were read off figures, and three doubtful ones were left out. Other studies of three of our worst misses, which we looked for only afterwards, differ from those used by up to tenfold and lie nearer to ours, so these figures may overstate our errors up to twofold.", "series": ["The In–Pd system: Hall coefficients", "Crystals in Pbam with 2+4+4 Pd and 2+4 X in the primitive cell: Hall coefficients"], "doubts": ["Some of these results are doubtful; see the notes after them."], "with_the_phonons'_scattering": "Its phonons weren't calculated, so its stability is unchecked too.", "Hall_coefficient_at_295_K_for_assumed_scattering_1e-10_m3_C": {"r²SCAN": {"equal_mean_free_paths": {"field along a": -2.24, "field along b": -3.75, "field along c": -0.765, "mean": -2.25}, "equal_relaxation_times": {"field along a": 0.108, "field along b": -0.595, "field along c": 0.854, "mean": 0.122}}, "PBEsol": {"equal_mean_free_paths": {"field along a": -2.9, "field along b": -3.8, "field along c": -1.07, "mean": -2.59}, "equal_relaxation_times": {"field along a": 0.07, "field along b": -0.089, "field along c": 0.999, "mean": 0.327}}, "LAK": {"equal_mean_free_paths": {"field along a": -1.47, "field along b": -3.72, "field along c": -0.426, "mean": -1.87}, "equal_relaxation_times": {"field along a": 0.125, "field along b": -1.07, "field along c": 0.795, "mean": -0.049}}, "HSE06": {"equal_mean_free_paths": {"field along a": -1.67, "field along b": -3.7, "field along c": -0.244, "mean": -1.87}, "equal_relaxation_times": {"field along a": 0.301, "field along b": -0.661, "field along c": 0.687, "mean": 0.109}}, "r²SCAN with spin–orbit coupling": {"equal_mean_free_paths": {"field along a": -2.23, "field along b": -3.59, "field along c": -0.543, "mean": -2.12}, "equal_relaxation_times": {"field along a": 0.212, "field along b": -0.33, "field along c": 1.21, "mean": 0.365}}}, "its_mean_for_equal_paths": {"sign": "All 5 methods with a value have it negative, though they share that assumption.", "range_across_methods_1e-10_m3_C": 0.72, "as_percent_of_their_mean_size": 34.0, "equal_times_give_the_opposite_sign_in": ["r²SCAN", "PBEsol", "HSE06", "r²SCAN with spin–orbit coupling"]}, "from_that_mean": {"LAK": {"sign": "as of electrons", "Hall_density_1e22_per_cm3": 3.33, "Hall_density_per_atom": 0.557, "Hall_mobility_for_each_nm_of_path_cm2_V_s": 1.21}}, "by_band_in_r²SCAN_for_equal_paths": {"about": "The bands near the Fermi level, upwards in energy, but for those with next to no part. Two that a screw axis sticks together on a face of the zone count as one.", "bands": [{"percent_of_the_conductivity": 3.2, "part_of_the_mean_Hall_coefficient_1e-10_m3_C": 0.863}, {"percent_of_the_conductivity": 57.2, "part_of_the_mean_Hall_coefficient_1e-10_m3_C": 0.742}, {"percent_of_the_conductivity": 39.6, "part_of_the_mean_Hall_coefficient_1e-10_m3_C": -3.86}]}, "magnetoresistance": {"about": "The rise of the resistivity in a field, in % and to no finer than 0.001, for equal paths. It depends only on the field times the path. A mean is over fields and currents along x, y and z. These values have no lab check.", "transverse_mean": {"r²SCAN": {"100 T nm": 4.9, "1000 T nm": 82.0}, "PBEsol": {"100 T nm": 4.7, "1000 T nm": 79.0}, "LAK": {"100 T nm": 5.1, "1000 T nm": 85.0}, "HSE06": {"100 T nm": 4.8, "1000 T nm": 78.0}, "r²SCAN with spin–orbit coupling": {"100 T nm": 5.3, "1000 T nm": 89.0}}, "longitudinal_mean": {"r²SCAN": {"100 T nm": 3.7, "1000 T nm": 41.0}, "PBEsol": {"100 T nm": 3.5, "1000 T nm": 39.0}, "LAK": {"100 T nm": 3.8, "1000 T nm": 42.0}, "HSE06": {"100 T nm": 3.6, "1000 T nm": 38.0}, "r²SCAN with spin–orbit coupling": {"100 T nm": 3.4, "1000 T nm": 34.0}}, "in_r²SCAN_at_100_T_nm": {"field along x": {"current along x": 4.1, "current along y": 5.5, "current along z": 4.7}, "field along y": {"current along x": 4.8, "current along y": 4.0, "current along z": 4.5}, "field along z": {"current along x": 4.6, "current along y": 5.6, "current along z": 3.0}}}, "Fermi_surface": {"r²SCAN": {"rho_lambda_1e-16_ohm_m2": {"along a": 17.1, "along b": 16.7, "along c": 14.0, "mean": 15.8}, "mean_speed_1e5_m_s": 5.67, "ballistic_conductance_1e15_S_m2": {"(001)": 0.505, "(100)": 0.466, "(010)": 0.467, "(110)": 0.451, "(101)": 0.487, "(011)": 0.505, "(111)": 0.49}}, "PBEsol": {"rho_lambda_1e-16_ohm_m2": {"along a": 17.7, "along b": 17.5, "along c": 14.2, "mean": 16.3}, "mean_speed_1e5_m_s": 5.16, "ballistic_conductance_1e15_S_m2": {"(001)": 0.498, "(100)": 0.45, "(010)": 0.447, "(110)": 0.435, "(101)": 0.475, "(011)": 0.494, "(111)": 0.476}}, "LAK": {"rho_lambda_1e-16_ohm_m2": {"along a": 16.7, "along b": 16.0, "along c": 13.8, "mean": 15.4}, "mean_speed_1e5_m_s": 5.98, "ballistic_conductance_1e15_S_m2": {"(001)": 0.512, "(100)": 0.477, "(010)": 0.484, "(110)": 0.461, "(101)": 0.498, "(011)": 0.515, "(111)": 0.501}}, "HSE06": {"rho_lambda_1e-16_ohm_m2": {"along a": 17.0, "along b": 17.0, "along c": 14.4, "mean": 16.0}, "mean_speed_1e5_m_s": 6.74, "ballistic_conductance_1e15_S_m2": {"(001)": 0.491, "(100)": 0.462, "(010)": 0.458, "(110)": 0.446, "(101)": 0.481, "(011)": 0.493, "(111)": 0.483}}, "r²SCAN with spin–orbit coupling": {"rho_lambda_1e-16_ohm_m2": {"along a": 17.4, "along b": 17.3, "along c": 14.2, "mean": 16.2}, "mean_speed_1e5_m_s": 5.57, "ballistic_conductance_1e15_S_m2": {"(001)": 0.498, "(100)": 0.455, "(010)": 0.45, "(110)": 0.441, "(101)": 0.48, "(011)": 0.497, "(111)": 0.482}}}, "at_0_K": {"Hall_coefficient_1e-10_m3_C": {"r²SCAN": {"equal_mean_free_paths": {"field along a": -1.75, "field along b": -3.53, "field along c": -0.758, "mean": -2.01}, "equal_relaxation_times": {"field along a": 0.48, "field along b": -0.417, "field along c": 1.28, "mean": 0.447}}}, "largest_change_of_a_component_with_finer_meshes_and_sheets_in_r²SCAN": {"equal_mean_free_paths": {"1e-10_m3_C": 0.01, "percent_of_the_largest_component": 0.3}, "equal_relaxation_times": {"1e-10_m3_C": 0.011, "percent_of_the_largest_component": 0.8}}}, "copper_calculated_likewise": {"Hall_coefficient_at_295_K_1e-10_m3_C": {"with_the_phonons'_scattering": {"r²SCAN": -0.399, "PBEsol": -0.389, "RPBE": -0.477}, "equal_mean_free_paths": {"r²SCAN": -0.357, "PBEsol": -0.358, "LAK": -0.35, "HSE06": -0.375}, "equal_relaxation_times": {"r²SCAN": -0.452, "PBEsol": -0.453, "LAK": -0.444, "HSE06": -0.472}}, "transverse_magnetoresistance_at_100_T_nm_percent": {"r²SCAN": 0.027, "PBEsol": 0.027, "LAK": 0.027, "HSE06": 0.028}}, "structure_in_r²SCAN": {"conventional_cell": {"lengths_A": [5.6582, 11.1406, 4.2469], "angles_deg": [90.0, 90.0, 90.0]}, "primitive_vectors_A": [[5.6582, 0.0, 0.0], [0.0, 11.1406, 0.0], [0.0, 0.0, 4.2469]], "fractional_sites": [["Pd", 0.0, 0.0, 0.0], ["Pd", 0.5, 0.5, 0.0], ["Pd", 0.069, 0.256, 0.0], ["Pd", 0.931, 0.744, 0.0], ["Pd", 0.431, 0.756, 0.0], ["Pd", 0.569, 0.244, 0.0], ["Pd", 0.198, 0.6094, 0.5], ["Pd", 0.802, 0.3906, 0.5], ["Pd", 0.302, 0.1094, 0.5], ["Pd", 0.698, 0.8906, 0.5], ["In", 0.0, 0.5, 0.0], ["In", 0.5, 0.0, 0.0], ["In", 0.1776, 0.8573, 0.5], ["In", 0.8224, 0.1427, 0.5], ["In", 0.3224, 0.3573, 0.5], ["In", 0.6776, 0.6427, 0.5]]}, "notes_on_the_results": {"doubts": ["In HSE06 the program warned of a possible lower state, with a gap or unpaired spins, though true metals can get that warning too. None was searched for.", "The mean Hall coefficient's sign depends on the scattering: r²SCAN's for equal paths is the opposite of that for equal times, and so may be wrong."]}, "run_times": ["r²SCAN relaxation of the crystal, with a search for lower electronic states, in our DFT code (16 atoms): 199 s on 32 vCPUs (AMD EPYC).", "r²SCAN Fermi sheets at 295 K, with their orbits in a magnetic field, in our DFT code, in which at least one calculation stopped for want of memory: 336 s on 16 vCPUs (Intel Xeon).", "r²SCAN Fermi sheets at 295 K, with their orbits in a magnetic field, in our DFT code (16 atoms): 132 s on 16 vCPUs (AMD EPYC).", "r²SCAN Fermi sheets at 0 K, with their orbits in a magnetic field, in our DFT code, 2 runs (16 atoms): 144 to 407 s each on 16 vCPUs (Intel Xeon).", "PBEsol Fermi sheets at 295 K, with their orbits in a magnetic field, in our DFT code, in which at least one calculation stopped for want of memory: 167 s on 16 vCPUs (AMD EPYC).", "PBEsol Fermi sheets at 295 K, with their orbits in a magnetic field, in our DFT code (16 atoms): 93 s on 16 vCPUs (Intel Xeon).", "LAK Fermi sheets at 295 K, with their orbits in a magnetic field, in our DFT code, in which at least one calculation stopped for want of memory: 388 s on 16 vCPUs (AMD EPYC).", "LAK Fermi sheets at 295 K, with their orbits in a magnetic field, in our DFT code (16 atoms): 391 s on 16 vCPUs (Intel Xeon).", "HSE06 Fermi sheets at 295 K, with their orbits in a magnetic field, in our DFT code, in which at least one calculation stopped for want of memory: 375 s on 16 vCPUs (AMD EPYC).", "HSE06 Fermi sheets at 295 K, with their orbits in a magnetic field, in our DFT code (16 atoms): 111 s on 16 vCPUs (AMD EPYC 9R45).", "r²SCAN with spin–orbit coupling Fermi sheets at 295 K, with their orbits in a magnetic field, in our DFT code, in which at least one calculation stopped for want of memory: 1,188 s on 16 vCPUs (Intel Xeon).", "r²SCAN with spin–orbit coupling Fermi sheets at 295 K, with their orbits in a magnetic field, in our DFT code (16 atoms): 195 s on 16 vCPUs (AMD EPYC).", "r²SCAN Fermi sheets at 295 K, for the sum over their triangles, in our DFT code (16 atoms): 192 s on 16 vCPUs (Intel Xeon).", "PBEsol Fermi sheets at 295 K, for the sum over their triangles, in our DFT code (16 atoms): 135 s on 16 vCPUs (Intel Xeon).", "LAK Fermi sheets at 295 K, for the sum over their triangles, in our DFT code (16 atoms): 88 s on 16 vCPUs (AMD EPYC).", "HSE06 Fermi sheets at 295 K, for the sum over their triangles, in our DFT code (16 atoms): 673 s on 16 vCPUs (Intel Xeon).", "r²SCAN with spin–orbit coupling Fermi sheets at 295 K, for the sum over their triangles, in our DFT code, in which at least one calculation stopped for want of memory: 365 s on 16 vCPUs (AMD EPYC).", "r²SCAN with spin–orbit coupling Fermi sheets at 295 K, for the sum over their triangles, in our DFT code (16 atoms): 236 s on 32 vCPUs (Intel Xeon)."]}